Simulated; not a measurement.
{"formula": "RbLuSe2", "space_group": "R-3m", "property": "lattice thermal conductivity", "of": {"temperature_K": 600}, "method": {"name": "the phonons' Boltzmann equation with three-phonon, four-phonon and isotope scattering, and wave-like tunnelling between branches, on forces from r²SCAN+rVV10", "program": "The DFT code, phono3py 4.13 and FourPhonon 1.3, with our own scripts for the force constants", "known_error": "In our test of r²SCAN near 300 K on 44 crystals that are bonded in three dimensions, it lay typically 13% above single crystals' measured values and 50% above polycrystals', and one in ten was off by a factor of 2."}, "notes": ["The conductivity is a mean over directions, for the perfect lattice as it is at 0 K, whether or not that survives to this temperature.", "The force constants were fitted to the forces in 108 randomly displaced supercells, with Born charges found by perturbation theory with r²SCAN.", "The strongest bonds set the cubic forces' share, which says little of a loosely held atom.", "The carriers' medians are weighted by the heat that each mode carries, and that of the free path needn't be the product of the other two. These medians follow whichever modes still carry the heat, so more scattering can raise them.", "Branches are counted from the lowest at each wavevector.", "The phonons' mesh has 3,969 wavevectors, and a listed mode's share of the heat is that of all its equivalent wavevectors together. The modes nearest Γ also stand for the longer waves that the mesh misses, so their shares, and those of the lowest frequencies, depend on the mesh.", "Tunnelling between branches is in the conductivity, and is left out of the shares of the heat and of the medians.", "Wavevectors q are in the reciprocal axes of the conventional cell.", "The remaining notes are on the crystal's structure and ground state.", "The gap in r²SCAN+rVV10 is typically 20 to 30% too narrow, by our tests."], "caution": "Some of these results are doubtful; see the notes after them.", "structure": {"cell": {"a": 4.113, "c": 23.645}, "sites": [["Rb", "3a", 0, 0, 0], ["Lu", "3b", 0, 0, 0.5], ["Se", "6c", 0, 0, 0.2314]], "relaxed_in": "r²SCAN+rVV10", "starting_structure": "a measured one from the Crystallography Open Database"}, "values": {"conductivity_W_per_m_K": 1.6, "conductivity_by_axis_W_per_m_K": {"a": 1.9, "b": 1.9, "c": 1.2}, "isotopically_pure_conductivity_W_per_m_K": 1.6, "conductivity_in_100_nm_grains_W_per_m_K": 1.4, "conductivity_by_axis_within_one_100_nm_grain_W_per_m_K": {"a": 1.6, "b": 1.6, "c": 0.91}, "frequency_below_which_heat_is_carried_in_100_nm_grains_cm-1": {"50%": 55, "90%": 108}, "percent_of_heat_by_the_lowest_three_branches_in_100_nm_grains": 77, "lattice_thermal_diffusivity_mm2_per_s": 1.2, "isochoric_heat_capacity_MJ_per_m3_K": 1.42, "heat_carriers": {"median_free_path_nm": 9.3, "median_speed_km_per_s": 1.7, "median_lifetime_ps": 5.3, "percent_of_heat_capacity_that_carries_half_the_heat": 4.0}, "frequency_below_which_heat_is_carried_cm-1": {"50%": 50, "90%": 101}, "percent_of_heat_by_frequency_cm-1": {"0 to 20": 16, "20 to 40": 18, "40 to 60": 30, "60 to 80": 19, "80 to 100": 6, "100 to 120": 3, "120 to 140": 1, "140 to 160": 3, "over 160": 3}, "percent_of_heat_by_branch": {"1": 31, "2": 28, "3": 22, "4": 3, "5": 6, "6": 4, "7 to 12": 7}, "modes_that_carry_the_most_heat": [{"branch": 1, "at": "q = (0, 1/21, 1/3)", "equivalent_wavevectors": 6, "frequency_cm-1": 14, "speed_km_per_s": 2.2, "lifetime_ps": 78, "percent_of_heat": 2.2}, {"branch": 2, "at": "q = (1/21, 0, 1/3)", "equivalent_wavevectors": 6, "frequency_cm-1": 14, "speed_km_per_s": 2.2, "lifetime_ps": 73, "percent_of_heat": 2.0}, {"branch": 3, "at": "q = (1/21, 0, 0)", "equivalent_wavevectors": 6, "frequency_cm-1": 17, "speed_km_per_s": 3.9, "lifetime_ps": 22, "percent_of_heat": 2.0}, {"branch": 3, "at": "q = (0, 0, 1/3)", "equivalent_wavevectors": 2, "frequency_cm-1": 17, "speed_km_per_s": 3.6, "lifetime_ps": 58, "percent_of_heat": 1.8}, {"branch": 2, "at": "q = (1/21, 0, 0)", "equivalent_wavevectors": 6, "frequency_cm-1": 10, "speed_km_per_s": 2.4, "lifetime_ps": 43, "percent_of_heat": 1.5}, {"branch": 1, "at": "q = (1/21, 0, 1/3)", "equivalent_wavevectors": 6, "frequency_cm-1": 12, "speed_km_per_s": 1.7, "lifetime_ps": 69, "percent_of_heat": 1.2}, {"branch": 3, "at": "q = (0, 1/21, 1/3)", "equivalent_wavevectors": 6, "frequency_cm-1": 22, "speed_km_per_s": 3.4, "lifetime_ps": 15, "percent_of_heat": 1.0}, {"branch": 1, "at": "q = (1/21, 0, 0)", "equivalent_wavevectors": 6, "frequency_cm-1": 9, "speed_km_per_s": 2.2, "lifetime_ps": 29, "percent_of_heat": 0.9}], "heat_capacity_weighted_anharmonic_linewidth_percent_of_frequency": 2.8, "cubic_forces_at_classical_thermal_displacements_percent_of_harmonic": 29, "four_phonon_percent_of_heat_carrying_phonons_scattering": 14, "tunnelling_percent_of_conductivity": 6}, "ground_state": {"method": "r²SCAN+rVV10", "program": "dft", "energy_above_hull_meV_per_atom": 0, "magnetic_order": "none"}, "notes_on_the_results": {"notes": ["The conductivity would be 19% higher without four-phonon scattering, and 1% lower in the relaxation-time approximation.", "Our own correction for the longest sound waves, which phono3py's mesh samples poorly, gives 6% of the conductivity.", "The grains' walls are taken to scatter every phonon. The conductivity in grains includes 0.10 W/(m K) of tunnelling, which was calculated again with the walls' scattering added to the modes' widths. The values by axis within one grain include tunnelling.", "Tunnelling isn't calculated again for the mean values without four-phonon scattering and with one isotope of each element, but is held at 0.09 W/(m K).", "By the fitted force constants, the lowest optical mode at Γ is 72 cm⁻¹, moving the atoms mostly perpendicular to c, with 75% of its kinetic energy on Rb and 23% on Lu; and the lowest mode of the waves that double the cell, at q = (0, 0, 3/2), is 34 cm⁻¹, moving the atoms mostly perpendicular to c, with 61% of its kinetic energy on Lu and 39% on Se. Under 40 cm⁻¹ the fit can be off by tens of cm⁻¹, and can hide a weak instability. A mode can be low because its atoms are heavy, so these shares needn't show which atom is held most loosely.", "A separate calculation of its harmonic spectrum, by frozen waves, found no imaginary mode at its own wavevectors."]}, "run_times": {"this_property": ["Drawing of randomly displaced supercells: 1 s on 4 vCPUs (Intel Xeon).", "r²SCAN+rVV10 single point, 60 runs: from 9 s (28 atoms, 8 k-points) to 33 s (32 atoms, 24 k-points) on 16 vCPUs (AMD EPYC), summing to 15 min.", "r²SCAN+rVV10 single point, 52 runs: from 15 s (16 atoms, 2×2×2 k-mesh) to 36 s (20 atoms, 16 k-points) on 4 vCPUs (AMD EPYC), summing to 22 min.", "r²SCAN DFPT permittivity and Born charges with their ground state (4 atoms, 100 k-points, further k-points of its own for the field's response): 40 s on 4 vCPUs (AMD EPYC).", "phono3py and FourPhonon, phonon Boltzmann transport with three-phonon scattering and randomly sampled four-phonon processes, after a fit of force constants to given forces (4 atoms, 3,969 three-phonon q-points): 4.0 min on 16 vCPUs (Intel Xeon).", "Together these used 6.7 vCPU-hours."]}}